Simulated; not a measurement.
{"formula": "SrPtGa", "space_group": "Pnma", "property": "plasma frequency and Fermi velocity", "method": {"name": "r²SCAN", "program": "The DFT code and BoltzTraP2 26.3.1", "known_error": "In our tests on 28 metals, its plasma frequencies missed the measured ones by 13% in the median and were mostly too high, most of all in the magnets Fe and FeSn, at 1.7 and 2.6 times the measured."}, "notes": ["BoltzTraP2 interpolated the bands from 2349 irreducible k-points. The sums over the Fermi surface are at 300 K, without spin–orbit coupling. The plasma frequency is Drude's, unscreened. All electrons are taken to have one mean free path λ, which isn't calculated. Correlations that make electrons heavier are left out."], "caution": "The crystal's structure or ground state is in some doubt; see the notes after the results.", "values": {"plasma_frequency_eV": 3.71, "rms_fermi_velocity_1e5_m_per_s": 3.84, "resistivity_times_mean_free_path_1e-16_ohm_m2": 15.3, "lowest_plasma_frequency_eV": 3.39, "highest_plasma_frequency_eV": 4.24, "resistivity_times_mean_free_path_along_best_axis_1e-16_ohm_m2": 13.2, "resistivity_times_mean_free_path_along_worst_axis_1e-16_ohm_m2": 17.1}, "structure": {"cell": {"a": 7.458, "b": 4.588, "c": 7.672}, "sites": [["Sr", "4c", 0.0112, 0.25, 0.1866], ["Pt", "4c", 0.3089, 0.25, 0.9], ["Ga", "4c", 0.1644, 0.25, 0.58]], "relaxed_in": "r²SCAN", "starting_structure": "a calculated one from the Alexandria database"}, "ground_state": {"method": "r²SCAN", "program": "dft", "energy_above_hull_meV_per_atom": 50, "magnetic_order": "none"}, "notes_on_the_results": {"notes": ["The plasma frequency is 4.24 eV along b, 3.43 along a and 3.39 along c, with a root mean square of 3.71. On their own k-mesh, these sums have 0.78 states per eV and atom at the Fermi level.", "The resistivity times λ is 13.2 × 10⁻¹⁶ Ω m² along b, 16.2 along a and 17.1 along c, with a harmonic mean of 15.3.", "The remaining notes are on the crystal's structure and ground state.", "The crystal lies 50 meV per atom above another structure of this formula, one from Alexandria in space group P2_13."]}, "run_times": {"this_property": ["r²SCAN single point with band energies, 10 runs (12 atoms, 200 k-points): from 18 s (bands at 63 k-points) to 58 s (bands at 360 k-points) on 16 vCPUs (Intel Xeon), summing to 6.5 min.", "BoltzTraP2, band interpolation and Boltzmann transport, 5 runs (12 atoms, 7 bands): from 4 s (63 irreducible k-points) to 32 s (2,349 irreducible k-points) on 4 vCPUs (AMD EPYC), summing to 52 s.", "Together these used 1.8 vCPU-hours."]}}